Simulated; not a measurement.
{"formula": "Sc6Sb2TeSe3", "space_group": "C2/m", "property": "electric field gradients and quadrupole couplings", "method": {"name": "r²SCAN", "program": "dft", "known_error": "In our tests on 74 crystals, 83 quadrupole couplings of various elements lay typically 10% from the measured ones, and within 25% four times in five, though small ones can be far off."}, "notes": ["The gradients are for atoms at rest. Vzz is the tensor's principal value of largest size. A coupling is the size of eQVzz/h, for the isotope's tabulated quadrupole moment Q (Stone, IAEA, INDC(NDS)-0833, 2021). A site's number counts its element's sites in the structure's order.", "Spin–orbit coupling is left out, which can move the gradients at and beside Sb and Te. In our tests it moved some heavy elements' by next to nothing, and Bi's in Bi₂Se₃ by over half."], "caution": "Some of these results are doubtful; see the notes after them.", "values": {"sites": {"Sc1": {"Vzz_1e21_V_per_m2": -0.19, "asymmetry": 0.68, "isotope": "45Sc", "quadrupole_coupling_size_MHz": 1.02, "highest_NQR_line_MHz": 0.208}, "Sc2": {"Vzz_1e21_V_per_m2": 0.89, "asymmetry": 0.16, "isotope": "45Sc", "quadrupole_coupling_size_MHz": 4.74, "highest_NQR_line_MHz": 1.01}, "Sc3": {"Vzz_1e21_V_per_m2": -0.57, "asymmetry": 0.53, "isotope": "45Sc", "quadrupole_coupling_size_MHz": 3.02, "highest_NQR_line_MHz": 0.627}, "Sb": {"Vzz_1e21_V_per_m2": -0.52, "asymmetry": 0.07, "Vzz_axis": "at 47° to its shortest bond (to Sc)", "isotope": "121Sb", "quadrupole_coupling_size_MHz": 6.8, "highest_NQR_line_MHz": 2.04}, "Te": {"Vzz_1e21_V_per_m2": 3.59, "asymmetry": 0.33}, "Se1": {"Vzz_1e21_V_per_m2": -2.62, "asymmetry": 0.73}, "Se2": {"Vzz_1e21_V_per_m2": -2.98, "asymmetry": 0.18}}}, "structure": {"cell": {"a": 17.513, "b": 3.999, "c": 8.049, "beta": 103.7}, "sites": [["Sc", "4i", 0.163, 0, 0.5913], ["Sc", "4i", 0.1748, 0, 0.0781], ["Sc", "4i", 0.4971, 0, 0.2731], ["Sb", "4i", 0.3334, 0, 0.6677], ["Te", "2a", 0, 0, 0], ["Se", "2c", 0, 0, 0.5], ["Se", "4i", 0.3354, 0, 0.1663]], "relaxed_in": "r²SCAN", "starting_structure": "a calculated one from the Alexandria database"}, "ground_state": {"method": "r²SCAN", "program": "dft", "energy_above_hull_meV_per_atom": 45, "magnetic_order": "none"}, "notes_on_the_results": {"notes": ["At Sb, a coarser mesh of k-points changes the gradient by 8%.", "By Löwdin's projections, Sb's p orbital along the axis of Vzz holds 1.39 electrons, and the two across it 1.36 each on average. These counts move charge from anions to cations, so they compare only between sites with like neighbours, and to about 0.03 electron. In our tests an imbalance of under 0.2 electron followed the gradient poorly.", "At Sc1, Sc2, Sc3, Te, Se1 and Se2, a coarser mesh of k-points may change the gradient by up to a quarter, or by 0.04 × 10²¹ V/m² where it is small."]}, "run_times": {"this_property": ["r²SCAN single point with electric field gradients, 2 runs (12 atoms): 20 s (405 k-points) and 27 s (756 k-points) on 16 vCPUs (AMD EPYC).", "r²SCAN single point (12 atoms, 405 k-points): 26 s on 16 vCPUs (AMD EPYC).", "Together these used 19 vCPU-minutes."]}}